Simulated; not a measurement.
{"formula": "CdTeO3", "space_group": "Pnma", "property": "the gap, split-off energies, and Rashba and valley splittings of an insulator", "method": {"name": "a study of the band edges with spin–orbit coupling, starting from the crystal as relaxed in r²SCAN", "program": "dft", "settings": {"functional": "r2SCAN"}, "run_in": "r²SCAN with spin–orbit coupling", "as_run": ["The DFT code calculated the crystal again in r²SCAN with spin–orbit coupling, self-consistently and with no atom moved."], "in_general": "The DFT code finds the band edges self-consistently with spin–orbit coupling, on the ground state's structure. A Rashba or other linear coefficient is half the slope at which the spins' branches part, from where time reversal joins them. In r²SCAN, split-off energies lie typically 5% under the measurements in Carrier and Wei (arXiv:cond-mat/0403409). One giant Rashba splitting matches Sakano's photoemission (arXiv:1205.3005). The gaps are too narrow. The DFT code gives the levels and spins. Our own scripts take their differences and slopes, and take the crystal field out of a split-off energy by Hopfield's model."}, "notes": ["The DFT code calculated the crystal again in r²SCAN with spin–orbit coupling, self-consistently and with no atom moved.", "The crystal has an inversion, which with time reversal keeps every level twofold, so no band's spins are split."], "structure": {"cell": {"a": 7.493, "b": 14.566, "c": 11.082}, "sites": [["Cd", "8d", 0.0346, 0.0008, 0.2331], ["Cd", "8d", 0.216, 0.1327, 0.9781], ["Te", "4c", 0.1935, 0.25, 0.2311], ["Te", "4c", 0.4218, 0.25, 0.7304], ["Te", "8d", 0.1947, 0.085, 0.5008], ["O", "4c", 0.1543, 0.25, 0.8522], ["O", "4c", 0.3479, 0.25, 0.0971], ["O", "8d", 0.0195, 0.6501, 0.3327], ["O", "8d", 0.0569, 0.1519, 0.1712], ["O", "8d", 0.083, 0.5965, 0.0772], ["O", "8d", 0.1358, 0.5207, 0.5915], ["O", "8d", 0.2338, 0.5085, 0.8685]], "relaxed_in": "r²SCAN", "starting_structure": "a measured one from the Crystallography Open Database"}, "values": {"band_gap_with_spin–orbit_coupling_in_r²SCAN_in_eV": 3.04, "split-off_energy_of_the_valence_edge_in_r²SCAN_in_eV": null, "spin_splitting_at_the_valence_edge_in_r²SCAN_in_meV": 0, "linear_coefficient_of_the_valence_edge's_spin_splitting_in_r²SCAN_in_eV_Å": 0, "share_of_Rashba's_pattern_in_the_valence_edge's_spins_in_r²SCAN_in_%": 0, "share_of_the_valence_edge's_spins_on_one_axis_in_r²SCAN_in_%": null, "overall_share_of_the_valence_edge's_spins_on_one_axis_in_r²SCAN_in_%": null, "split-off_energy_of_the_conduction_edge_in_r²SCAN_in_eV": null, "spin_splitting_at_the_conduction_edge_in_r²SCAN_in_meV": 0, "linear_coefficient_of_the_conduction_edge's_spin_splitting_in_r²SCAN_in_eV_Å": 0, "share_of_Rashba's_pattern_in_the_conduction_edge's_spins_in_r²SCAN_in_%": 0, "share_of_the_conduction_edge's_spins_on_one_axis_in_r²SCAN_in_%": null, "overall_share_of_the_conduction_edge's_spins_on_one_axis_in_r²SCAN_in_%": null, "valley_splitting_of_the_valence_edge_in_r²SCAN_in_meV": 0}, "notes_on_the_results": {"notes": ["Band gap with the coupling: 3.04 eV, indirect, from Γ to a point near k = (0.29, 0, 0), against 3.07 eV without it. At the valence edge's k-point the direct gap is only 99 meV wider. Here k is in the reciprocal axes of the conventional cell.", "Without the coupling, neither edge is a threefold level that lies clear of the other bands, so no split-off energy is given."]}, "run_times": {"this_calculation": ["r²SCAN+SOC single point with band energies (80 atoms, 12 k-points, with a search for the band edges over many further k-points): 4.2 min on 16 vCPUs (Intel Xeon)."]}}